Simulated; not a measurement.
{"formula": "VRhPt2", "space_group": "Ama2", "property": "plasma frequency and Fermi velocity", "method": {"name": "r²SCAN", "program": "The DFT code and BoltzTraP2 26.3.1", "known_error": "In our tests on 28 metals, its plasma frequencies missed the measured ones by 13% in the median and were mostly too high, most of all in the magnets Fe and FeSn, at 1.7 and 2.6 times the measured."}, "notes": ["BoltzTraP2 interpolated the bands from 2031 irreducible k-points. The sums over the Fermi surface are at 300 K, without spin–orbit coupling. The plasma frequency is Drude's, unscreened. All electrons are taken to have one mean free path λ, which isn't calculated. Correlations that make electrons heavier are left out.", "These are the figures of the magnetic order that is given, and can change much with that order.", "The remaining notes are on the crystal's structure and ground state.", "r²SCAN can give a metal moments that are too large, or that the real one lacks, and can choose the wrong order."], "structure": {"cell": {"a": 4.396, "b": 9.459, "c": 5.497}, "sites": [["V", "4b", 0.25, 0.1636, 0], ["Rh", "4b", 0.25, 0.418, 0.2559], ["Pt", "4b", 0.25, 0.1679, 0.5073], ["Pt", "4b", 0.25, 0.414, 0.749]], "relaxed_in": "r²SCAN", "starting_structure": "a calculated one from the Open Quantum Materials Database"}, "values": {"plasma_frequency_eV": 3.22, "rms_fermi_velocity_1e5_m_per_s": 2.71, "resistivity_times_mean_free_path_1e-16_ohm_m2": 14.7, "lowest_plasma_frequency_eV": 2.44, "highest_plasma_frequency_eV": 3.57, "resistivity_times_mean_free_path_along_best_axis_1e-16_ohm_m2": 12.3, "resistivity_times_mean_free_path_along_worst_axis_1e-16_ohm_m2": 21.6, "spin_polarisation_of_current_percent": 50}, "ground_state": {"method": "r²SCAN", "program": "dft", "energy_above_hull_meV_per_atom": 14, "magnetic_order": "ferrimagnetic"}, "notes_on_the_results": {"notes": ["The plasma frequency is 3.57 eV along b, 3.52 along c and 2.44 along a, with a root mean square of 3.22.", "The resistivity times λ is 12.3 × 10⁻¹⁶ Ω m² along c, 13.0 along b and 21.6 along a, with a harmonic mean of 14.7.", "The mean plasma frequency is 2.78 eV for the majority spin and 1.61 eV for the minority spin, which add in squares. In these sums the two spins have 0.58 and 0.19 states per eV and atom, with root-mean-square velocities of 2.70 and 2.72 × 10⁵ m/s. With one relaxation time, the current's spin polarisation is 50%, in favour of the majority spin."]}, "run_times": {"this_property": ["r²SCAN single point with band energies, 11 runs (8 atoms, 768 k-points, spin-polarised): from 23 s (bands at 120 k-points) to 88 s (bands at 508 k-points) on 16 vCPUs, summing to 8.3 min.", "BoltzTraP2, band interpolation and Boltzmann transport, 4 runs (8 atoms, 20 bands): from 8 s (120 irreducible k-points) to 33 s (2,031 irreducible k-points) on 4 vCPUs (Intel Xeon), summing to 61 s.", "Together these used 2.3 vCPU-hours."]}}